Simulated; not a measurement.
{"formula": "Cu4Ag", "space_group": "P4/nmm", "property": "optical response and colour of a metal", "method": {"name": "r²SCAN", "program": "dft", "known_error": "In our tests on 21 metals, its reflectance near 633 nm missed the measured one by 4 percentage points in the median, but by 19 to 28 in copper, TiN and AuAl₂, and in an earlier test by 38 in VN."}, "notes": ["The spectrum is that of independent particles, without local fields or spin–orbit coupling. The free electrons' damping isn't calculated, but taken as 0.1 eV. The transitions between bands are smeared by 0.1 eV, and their lifetimes, which would smooth peaks and dips, are left out.", "A reflectance is a flat surface's at normal incidence, and the colour is that of its mirror reflection in daylight. They and ε are means over polarisations. The film is free-standing and has that mean ε, and the sunlight is AM1.5G. The sphere is far smaller than the wavelength, and a value for a range is a mean over photon energy.", "r²SCAN puts the filled d bands of Cu and Ag too high, so any transitions from them begin too low, in a true metal by some tenths of an eV.", "The lowest plasmon is taken as the first energy at which ε₁ rises through zero with an ε₂ under 2, or under 5 if that zero is sharp."], "values": {"unscreened_plasma_energy_of_free_electrons_eV": 8.69, "least_unscreened_plasma_energy_over_polarisations_eV": 8.13, "polarisation_of_plasmon_and_onset": "none, as they are those of the mean ε", "lowest_plasmon_eV": null, "interband_onset_eV": null, "reflectance_percent": {"450 nm": 63, "550 nm": 68, "633 nm": 76, "650 nm": 79}, "permittivity_at_633_nm": {"ε1": -12, "ε2": 6.9}, "interband_ε2": {"0.5 eV": 27, "0.75 eV": 10, "1 eV": 3.5, "1.25 eV": 1.6, "1.5 eV": 1.4, "2 eV": 6.3, "3 eV": 5.3, "5 eV": 5.8}, "plasmonic_quality_−ε1/ε2_at_633_nm": 1.7, "colour_CIELAB": {"L*": 87, "a*": 2, "b*": 6, "C*": 6}, "sunlight_absorbed_by_an_opaque_piece_percent": 18, "daylight_through_a_10_nm_film_percent": 41, "width_of_hyperbolic_range_eV": 0.0, "absorption_of_a_small_sphere_in_water_um2_per_um3": {"400 to 700 nm": 29, "700 to 1350 nm": 1.1}, "mean_interband_ε2_from_800_to_2500_nm": 6.9}, "structure": {"origin_choice": 2, "cell": {"a": 2.717, "c": 17.124}, "sites": [["Cu", "2c", 0.25, 0.25, 0.0459], ["Cu", "2c", 0.25, 0.25, 0.2298], ["Cu", "2c", 0.25, 0.25, 0.6782], ["Cu", "2c", 0.25, 0.25, 0.8621], ["Ag", "2c", 0.25, 0.25, 0.4344]], "relaxed_in": "r²SCAN", "starting_structure": "a calculated one from the Open Quantum Materials Database"}, "ground_state": {"method": "r²SCAN", "program": "dft", "energy_above_hull_meV_per_atom": 52, "magnetic_order": "none"}, "notes_on_the_results": {"notes": ["The free electrons' plasma energy is 8.69 eV (9.0 across c and 8.1 along c). The mean ε₁ first rises through zero at 8.04 eV, but with an ε₂ of 2.3 that is too damped to count as a plasmon. With such a loss a zero counts only if its width is under a fifth of its energy, and this one's width is 5.25 eV. The mean ε has no plasmon up to 24 eV.", "Up to 8 eV, the mean ε₂ of the transitions between bands has local peaks of 7.3 at 2.3 eV and 5.8 at 4.9 eV. It is already over 1 at 0.3 eV, the lowest energy that is looked at, so no onset is given.", "At 633 nm, depending on the polarisation, it reflects 78% across c and 72% along c, a contrast of 6 points.", "Between 0.5 and 5 eV, a small sphere of it in water absorbs with its most prominent peak at 3.84 eV, where its cross-section for each volume is 80 μm² per μm³ and ε is −2.1 + 4.5i for the polarisation that absorbs most. The sphere's plasmon needs ε₁ near −3.5 and a small ε₂."]}, "run_times": {"this_property": ["r²SCAN single point with independent-particle optics (10 atoms, 484 k-points, 242-point k-mesh for the optics, 141 bands, k·p interpolation between the k-points): 6.5 min on 4 vCPUs (Intel Xeon)."]}}